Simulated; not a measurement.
{"material": "YIr on GaN(0001)", "family": "contacts to nitride semiconductors", "design": {"semiconductor": "GaN", "face": "(0001)", "contact": "YIr"}, "name": "YIr on GaN(0001)", "semiconductor": "GaN", "semiconductor_face": "(0001)", "contact": "YIr", "contact_structure": "relaxed from COD 1523282", "contact_space_group": "Pm-3m", "spin": "none, so any magnetic order is left out", "terminating_element": null, "segregated_element": null, "method": "Periodic cells of alternating semiconductor and contact, each with two interfaces and its own orientation of the contact, which takes the strain. The learned potential PET-MAD chose each cell's endings and arrangement. Our DFT code then relaxed all but the semiconductor's middle in r²SCAN (PAW, 480 eV). A barrier joins r²SCAN's Fermi level to the bulk's HSE06 band edges through the electrostatic potential in that middle, with spin–orbit coupling in the valence edge. It is the named face's, and the interface energy is the mean of that face's and the opposite one's. The interface energy is against the bulk semiconductor and the strained contact, whose strain energy is the learned potential's, at the chemical potentials given, which are in the middle of any range that is left free, and against the pure element for any added atoms. That with no reservoir has each cell at the potentials that favour it least, of those that the two crystals allow. A relaxation has settled once its forces are under 0.12 eV/Å and the next step promises under 0.03 eV, or once they are under 0.35 eV/Å and two steps have gained under 0.03 eV.", "check_against_measurements": {"summary": "This method failed its comparison with measurements on such contacts. Against published electron barriers of 13 contacts on GaN and AlN, it was 1.16 eV off (root mean square), though studies of n-type and p-type layers differ by more than that among themselves. Within one study, the difference between two contacts was 1.00 eV off, which is worse than the 0.42 eV of predicting none. AlGaN₂, BN, most compounds and interface energies are unchecked. That comparison came before the search was made to favour stoichiometric faces, and a rerun of most of its cases was still worse than predicting none. The calculated gaps of GaN and AlN are 3.15 and 5.61 eV, against a measured 3.43 (Liu et al., MRS Proceedings) and 6.02 (Physical Review B 82, 075208, 2010). So these values are this method's, and aren't known to be a real contact's.", "properties": {}}, "notes": ["on this polar face the barrier is rough, as the potential's slope in the semiconductor's middle is followed in a straight line to the face", "every interface is clean and at 0 K; the search lets the outer 3 to 4 Å of each crystal mix, which for a reactive metal can take up most or all of the contact, as that may be only 11 Å thick", "the search is short and can miss the lowest arrangement, and the barriers have no image lowering or band bending", "the k-mesh is shifted to leave out the zone's centre, so states at a band's very edge aren't sampled; a negative barrier means that the Fermi level lies in the band, and its size is rough", "VASP supplied the band edges' small steps from the k-mesh to the true extrema, and the spin–orbit shift", "in choosing the cells, any more or less N than a stoichiometric face has was priced at whichever end of the semiconductor's range of chemical potentials favours it least", "the search could add or remove outer atoms, so the element that meets the contact needn't be the one that usually ends this face"], "caution": "Some of these results are doubtful; see the notes after them.", "electron_barrier_eV": 0.62, "hole_barrier_eV": 2.53, "hse06_band_gap_eV": 3.15, "interface_energy_J_per_m2": 0.85, "interface_energy_with_no_reservoir_J_per_m2": 1.39, "values_are": "means over the cells", "cells_without_a_result": 0, "barrier_standard_error_eV": 0.27, "barrier_standard_error_is": "from the 0.27 eV by which such a contact's cells usually scatter", "chemical_potentials_against_the_elements_eV": {"Ga": -0.65, "N": -0.65, "Y": -0.88, "Ir": -0.88}, "cells": [{"contact_face": "(111)", "contact_strains_percent": [0.8, 0.8], "area_angstrom2": 61.6, "formula": "Ga62Ir17N63Y21", "electron_barrier_eV": 0.62, "hole_barrier_eV": 2.53, "interface_energy_J_per_m2": 0.85, "rough_electron_barrier_at_the_opposite_face_eV": 1.0, "k_mesh": [4, 4, 1], "largest_force_eV_per_angstrom": 0.112, "relaxation_settled": true, "thickest_mixed_layer_angstrom": 2.2, "contact_atoms": 38, "contact_atoms_over_3.6_angstrom_from_the_semiconductors": 21, "structure_from_the_learned_potential": {"lattice_angstrom": [[-1.594, 8.284, 0.0], [-6.377, -5.523, 0.0], [-1.25, 2.5, 36.471]], "species": ["Ir", "Ir", "Ir", "Ir", "Y", "Y", "Ir", "Y", "Y", "Y", "N", "N", "N", "N", "N", "N", "N", "Ga", "Ga", "Ga", "Ga", "Ga", "Ga", "Ga", "N", "N", "N", "N", "N", "N", "N", "Ga", "Ga", "Ga", "Ga", "Ga", "Ga", "Ga", "N", "N", "N", "N", "N", "N", "N", "Ga", "Ga", "Ga", "Ga", "Ga", "Ga", "Ga", "N", "N", "N", "N", "N", "N", "N", "Ga", "Ga", "Ga", "Ga", "Ga", "Ga", "Ga", "N", "N", "N", "N", "N", "N", "N", "Ga", "Ga", "Ga", "Ga", "Ga", "Ga", "Ga", "N", "N", "N", "N", "N", "N", "N", "Ga", "Ga", "Ga", "Ga", "Ga", "Ga", "Ga", "N", "N", "N", "N", "N", "N", "N", "Ga", "Ga", "Ga", "Ga", "Ga", "Ga", "Ga", "Ga", "Ga", "N", "N", "Ga", "N", "N", "N", "N", "N", "Ga", "Ga", "Ga", "Ga", "Ga", "N", "Ga", "N", "N", "Ga", "N", "N", "N", "Ga", "Y", "N", "Ga", "Y", "Y", "Y", "Ga", "Ir", "Ir", "Ir", "Y", "Y", "Y", "Ir", "Ir", "Ir", "Y", "Y", "Y", "Ir", "Ir", "Ir", "Y", "Y", "Y", "Ir", "Ir", "Ir", "Y", "Y", "Y"], "cartesian_positions_angstrom": [[-3.775, -0.232, -15.006], [-5.553, -4.659, -14.989], [-2.24, 4.587, -15.002], [-4.501, 2.922, -14.417], [-5.93, -1.951, -14.021], [-1.198, -0.93, -13.763], [-7.113, 0.103, -12.844], [-4.434, 0.83, -12.511], [-2.879, 3.878, -12.339], [-6.388, 3.581, -12.285], [-6.322, 0.035, -10.772], [-4.8, -2.841, -10.832], [-6.35, -5.508, -10.775], [-4.762, 2.747, -10.765], [-3.187, 0.013, -10.74], [-3.18, 5.502, -10.713], [-1.642, 2.81, -10.692], [-1.582, -0.916, -10.152], [-4.754, -1.013, -10.116], [-6.454, -3.651, -10.07], [-6.395, 1.812, -9.99], [-4.773, 4.647, -10.0], [-1.524, 4.654, -9.985], [-3.153, 1.822, -9.968], [-1.588, -0.917, -8.155], [-4.785, -0.938, -8.152], [-6.386, -3.678, -8.118], [-6.371, 1.839, -8.079], [-4.784, 4.605, -8.084], [-1.573, 4.618, -8.064], [-3.192, 1.841, -8.058], [-3.184, -0.024, -7.479], [-0.017, 0.004, -7.47], [-3.18, 5.547, -7.462], [-4.797, -2.763, -7.459], [-1.588, 2.768, -7.44], [-4.783, 2.767, -7.434], [-6.348, -0.005, -7.437], [-4.784, -2.761, -5.516], [-6.367, 0.0, -5.502], [-3.188, -0.007, -5.526], [-4.783, 2.764, -5.499], [-0.002, 0.001, -5.52], [-1.593, 2.762, -5.502], [-3.187, 5.527, -5.515], [-6.375, -3.683, -4.864], [-1.593, 4.605, -4.865], [-4.776, -0.922, -4.861], [-6.379, 1.844, -4.863], [-1.594, -0.918, -4.866], [-3.188, 1.835, -4.867], [-4.78, 4.608, -4.865], [-6.377, -3.682, -2.917], [-1.594, 4.602, -2.917], [-4.783, -0.92, -2.917], [-6.377, 1.841, -2.917], [-1.594, -0.92, -2.917], [-3.188, 1.841, -2.917], [-4.783, 4.602, -2.917], [-4.783, -2.761, -2.277], [-6.377, 0.0, -2.277], [-3.188, 0.0, -2.277], [-4.783, 2.761, -2.277], [0.0, 0.0, -2.277], [-1.594, 2.761, -2.277], [-3.188, 5.522, -2.277], [-4.783, -2.761, -0.32], [-6.377, 0.0, -0.32], [-3.188, 0.0, -0.32], [-4.783, 2.761, -0.32], [0.0, 0.0, -0.32], [-1.594, 2.761, -0.32], [-3.188, 5.522, -0.32], [-6.377, -3.682, 0.32], [-1.594, 4.602, 0.32], [-4.783, -0.92, 0.32], [-6.377, 1.841, 0.32], [-1.594, -0.92, 0.32], [-3.188, 1.841, 0.32], [-4.783, 4.602, 0.32], [-6.377, -3.682, 2.277], [-1.594, 4.602, 2.277], [-4.783, -0.92, 2.277], [-6.377, 1.841, 2.277], [-1.594, -0.92, 2.277], [-3.188, 1.841, 2.277], [-4.783, 4.602, 2.277], [-4.783, -2.761, 2.917], [-6.377, 0.0, 2.917], [-3.188, 0.0, 2.917], [-4.783, 2.761, 2.917], [0.0, 0.0, 2.917], [-1.594, 2.761, 2.917], [-3.188, 5.522, 2.917], [-4.778, -2.767, 4.871], [-6.375, 0.007, 4.871], [-3.178, 0.013, 4.914], [-4.773, 2.757, 4.872], [-0.004, -0.011, 4.902], [-1.608, 2.755, 4.874], [-3.206, 5.526, 4.898], [-6.382, -3.671, 5.469], [-1.593, 4.6, 5.458], [-4.785, -0.925, 5.476], [-6.354, 1.847, 5.497], [-1.597, -0.925, 5.522], [-3.197, 1.861, 5.547], [-4.796, 4.579, 5.509], [-3.194, 5.372, 8.033], [0.086, 0.066, 8.002], [-6.333, 1.861, 7.462], [-4.811, 4.545, 7.482], [-4.819, 2.766, 8.291], [-4.809, -0.925, 7.423], [-3.207, 1.888, 7.571], [-1.593, 4.583, 7.395], [-1.598, -0.943, 7.619], [-6.37, -3.654, 7.414], [-1.542, 2.788, 8.103], [-6.408, 0.004, 8.03], [-4.776, -2.746, 8.082], [-3.304, 0.038, 8.078], [-1.586, -0.988, 9.822], [-6.474, 0.084, 9.897], [-6.269, -3.672, 10.731], [-4.75, -2.842, 9.974], [-1.347, 2.934, 10.018], [-1.529, 4.726, 10.831], [-3.18, -0.101, 10.064], [-3.194, 5.43, 10.081], [-0.038, 0.055, 10.023], [-6.629, 1.722, 10.799], [-4.938, -0.962, 11.131], [-4.933, 2.778, 10.423], [-4.851, 4.725, 10.928], [-2.922, 1.861, 10.997], [-3.326, 7.052, 12.832], [-5.172, 2.595, 13.058], [-6.826, -2.347, 13.171], [-4.069, -2.939, 13.434], [-7.108, 0.343, 13.127], [-2.498, 1.515, 13.802], [-4.609, -0.312, 14.679], [-2.898, 4.312, 14.645], [-6.189, -4.844, 14.744], [-1.913, -1.152, 15.603], [-6.689, -2.127, 15.679], [-5.07, 2.465, 15.772], [-7.224, 0.651, 16.616], [-2.441, 1.558, 16.737], [-3.975, -3.035, 16.577], [-4.588, -0.317, 17.613], [-6.079, -4.838, 17.63], [-2.95, 4.359, 17.6], [-1.816, -1.144, 18.614], [-5.083, 2.432, 18.631], [-6.728, -2.116, 18.643], [-7.234, 0.634, 19.603], [-2.388, 1.562, 19.741], [-3.973, -3.026, 19.363], [-4.512, -0.389, 20.601], [-6.024, -4.825, 20.787], [-3.148, 4.333, 20.682]]}, "structure_relaxed_in_r2scan": {"lattice_angstrom": [[-1.594, 8.284, 0.0], [-6.377, -5.523, 0.0], [-1.41, 2.464, 36.581]], "species": ["Ir", "Ir", "Ir", "Ir", "Y", "Y", "Ir", "Y", "Y", "Y", "N", "N", "N", "N", "N", "N", "N", "Ga", "Ga", "Ga", "Ga", "Ga", "Ga", "Ga", "N", "N", "N", "N", "N", "N", "N", "Ga", "Ga", "Ga", "Ga", "Ga", "Ga", "Ga", "N", "N", "N", "N", "N", "N", "N", "Ga", "Ga", "Ga", "Ga", "Ga", "Ga", "Ga", "N", "N", "N", "N", "N", "N", "N", "Ga", "Ga", "Ga", "Ga", "Ga", "Ga", "Ga", "N", "N", "N", "N", "N", "N", "N", "Ga", "Ga", "Ga", "Ga", "Ga", "Ga", "Ga", "N", "N", "N", "N", "N", "N", "N", "Ga", "Ga", "Ga", "Ga", "Ga", "Ga", "Ga", "N", "N", "N", "N", "N", "N", "N", "Ga", "Ga", "Ga", "Ga", "Ga", "Ga", "Ga", "Ga", "Ga", "N", "N", "Ga", "N", "N", "N", "N", "N", "Ga", "Ga", "Ga", "Ga", "Ga", "N", "Ga", "N", "N", "Ga", "N", "N", "N", "Ga", "Y", "N", "Ga", "Y", "Y", "Y", "Ga", "Ir", "Ir", "Ir", "Y", "Y", "Y", "Ir", "Ir", "Ir", "Y", "Y", "Y", "Ir", "Ir", "Ir", "Y", "Y", "Y", "Ir", "Ir", "Ir", "Y", "Y", "Y"], "cartesian_positions_angstrom": [[-3.645, -0.256, -15.042], [-5.459, -4.606, -15.005], [-2.104, 4.673, -15.017], [-4.479, 2.894, -14.438], [-5.852, -1.899, -14.102], [-1.092, -0.936, -13.822], [-7.046, 0.075, -12.76], [-4.379, 0.824, -12.585], [-2.846, 3.878, -12.399], [-6.377, 3.579, -12.304], [-6.333, 0.03, -10.735], [-4.799, -2.84, -10.809], [-6.347, -5.506, -10.771], [-4.761, 2.756, -10.757], [-3.194, 0.015, -10.737], [-3.175, 5.5, -10.717], [-1.647, 2.808, -10.685], [-1.584, -0.918, -10.178], [-4.757, -1.007, -10.127], [-6.456, -3.651, -10.083], [-6.389, 1.818, -9.998], [-4.769, 4.649, -10.015], [-1.54, 4.645, -9.991], [-3.161, 1.823, -9.984], [-1.593, -0.919, -8.153], [-4.788, -0.939, -8.142], [-6.391, -3.68, -8.111], [-6.376, 1.842, -8.072], [-4.787, 4.603, -8.08], [-1.584, 4.613, -8.057], [-3.198, 1.839, -8.055], [-3.187, -0.025, -7.489], [-0.022, 0.001, -7.479], [-3.187, 5.546, -7.469], [-4.8, -2.765, -7.468], [-1.594, 2.762, -7.448], [-4.786, 2.766, -7.441], [-6.355, -0.006, -7.448], [-4.787, -2.762, -5.512], [-6.37, -0.001, -5.501], [-3.191, -0.007, -5.522], [-4.786, 2.763, -5.495], [-0.005, -0.0, -5.516], [-1.596, 2.761, -5.498], [-3.19, 5.526, -5.51], [-6.379, -3.684, -4.871], [-1.596, 4.604, -4.872], [-4.779, -0.924, -4.869], [-6.383, 1.843, -4.871], [-1.597, -0.919, -4.873], [-3.191, 1.834, -4.874], [-4.784, 4.606, -4.871], [-6.377, -3.682, -2.917], [-1.594, 4.602, -2.917], [-4.783, -0.92, -2.917], [-6.377, 1.841, -2.917], [-1.594, -0.92, -2.917], [-3.188, 1.841, -2.917], [-4.783, 4.602, -2.917], [-4.783, -2.761, -2.277], [-6.377, 0.0, -2.277], [-3.188, 0.0, -2.277], [-4.783, 2.761, -2.277], [0.0, 0.0, -2.277], [-1.594, 2.761, -2.277], [-3.188, 5.522, -2.277], [-4.783, -2.761, -0.32], [-6.377, 0.0, -0.32], [-3.188, 0.0, -0.32], [-4.783, 2.761, -0.32], [0.0, 0.0, -0.32], [-1.594, 2.761, -0.32], [-3.188, 5.522, -0.32], [-6.377, -3.682, 0.32], [-1.594, 4.602, 0.32], [-4.783, -0.92, 0.32], [-6.377, 1.841, 0.32], [-1.594, -0.92, 0.32], [-3.188, 1.841, 0.32], [-4.783, 4.602, 0.32], [-6.377, -3.682, 2.277], [-1.594, 4.602, 2.277], [-4.783, -0.92, 2.277], [-6.377, 1.841, 2.277], [-1.594, -0.92, 2.277], [-3.188, 1.841, 2.277], [-4.783, 4.602, 2.277], [-4.783, -2.761, 2.917], [-6.377, 0.0, 2.917], [-3.188, 0.0, 2.917], [-4.783, 2.761, 2.917], [0.0, 0.0, 2.917], [-1.594, 2.761, 2.917], [-3.188, 5.522, 2.917], [-4.772, -2.766, 4.864], [-6.375, 0.012, 4.865], [-3.169, 0.02, 4.896], [-4.764, 2.758, 4.865], [0.003, -0.004, 4.88], [-1.602, 2.761, 4.865], [-3.195, 5.531, 4.879], [-6.38, -3.672, 5.482], [-1.594, 4.601, 5.48], [-4.775, -0.917, 5.477], [-6.353, 1.859, 5.506], [-1.587, -0.922, 5.533], [-3.187, 1.864, 5.566], [-4.779, 4.582, 5.515], [-3.186, 5.421, 8.073], [0.069, 0.062, 8.056], [-6.338, 1.882, 7.456], [-4.78, 4.557, 7.47], [-4.805, 2.768, 8.292], [-4.79, -0.911, 7.407], [-3.183, 1.888, 7.567], [-1.595, 4.59, 7.412], [-1.582, -0.935, 7.558], [-6.373, -3.66, 7.414], [-1.522, 2.798, 8.161], [-6.394, 0.018, 8.023], [-4.77, -2.751, 8.054], [-3.253, 0.023, 8.084], [-1.575, -0.971, 10.045], [-6.482, 0.095, 9.875], [-6.198, -3.665, 10.832], [-4.741, -2.832, 9.917], [-1.322, 2.926, 10.087], [-1.536, 4.745, 10.855], [-3.181, -0.078, 10.035], [-3.214, 5.434, 10.098], [-0.021, 0.067, 10.048], [-6.6, 1.719, 10.833], [-4.956, -0.96, 11.078], [-4.904, 2.756, 10.377], [-4.892, 4.679, 10.904], [-2.916, 1.849, 11.052], [-3.463, 6.917, 13.055], [-5.188, 2.578, 13.18], [-6.92, -2.322, 13.242], [-4.396, -3.026, 13.192], [-7.192, 0.326, 13.072], [-2.533, 1.481, 13.861], [-4.665, -0.357, 14.759], [-2.912, 4.249, 14.815], [-6.241, -4.914, 14.798], [-1.923, -1.198, 15.786], [-6.731, -2.188, 15.774], [-5.103, 2.403, 15.879], [-7.255, 0.622, 16.724], [-2.476, 1.504, 16.824], [-4.032, -3.086, 16.612], [-4.608, -0.353, 17.69], [-6.131, -4.88, 17.717], [-3.0, 4.323, 17.718], [-1.861, -1.176, 18.723], [-5.127, 2.391, 18.72], [-6.76, -2.145, 18.715], [-7.257, 0.581, 19.658], [-2.434, 1.557, 19.812], [-4.038, -3.056, 19.416], [-4.533, -0.452, 20.713], [-6.064, -4.826, 20.852], [-3.231, 4.321, 20.765]]}}], "notes_on_the_results": {"notes": ["in its cell the two crystals have mixed, so the interface isn't abrupt: the barrier there is that of the mixed layer found, and not of the contact's own crystal and face, and the interface energy includes the heat of that reaction, as far as this thin cell and short search let it go", "the search could add or remove atoms at the chemical potentials given, as if from a reservoir, and the interface energy includes what that gained; had the two crystals been their only source, with pure elements left over, the same cells would give 1.39 J/m², or less if those elements reacted in turn"]}, "run_times": ["structure search with the learned potential PET-MAD (163 atoms): 908 s on 16 vCPUs (AMD EPYC).", "r²SCAN relaxation in our DFT code (163 atoms): 231 s on 16 vCPUs (AMD EPYC).", "r²SCAN single point in our DFT code (163 atoms): 901 s on 16 vCPUs (AMD EPYC)."]}